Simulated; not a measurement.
{"formula": "Fe2Si", "space_group": "P-3m1", "property": "phonon-limited electrical resistivity", "method": {"name": "Harmonic phonons and their coupling to each spin's electrons by linear response in PBEsol, without spin–orbit coupling, and then the Boltzmann equation with the spins held in the ground state's order, whose result our own script scales to the converged plasma energies", "program": "dft", "known_error": "It leaves out magnons and disorder of the spins, and in our tests it gave 0.24 to 0.79 times the measured resistivities of seven magnets that are ordered at 300 K, and Fe's current a polarisation of 21%, against 77% measured in a film (arXiv:2412.20531)."}, "notes": ["The mesh of phonons stands for a supercell 12 Å wide.", "The resistivity that is given without an axis is the inverse of the conductivity's mean over directions, any mean free path is a mean too, and each plasma energy a root mean square.", "Magnons and disorder of the spins are left out. They add to the resistivity and mix the two spins' currents, the more so the nearer the ordering temperature is, which isn't calculated here.", "A magnet's phonons are interpolated plainly, with no correction from the mesh for the Fermi surface, which can put λ a fifth or more off.", "These numbers are for spins that are held in order, which can itself make directions differ. If the real crystal orders only below 300 K, or not at all, then at 300 K its current isn't polarised, and any disordered moments may scatter more than the phonons do.", "It's in PBEsol since the DFT code's linear response in r²SCAN doesn't take magnets.", "The remaining notes are on the crystal's structure and ground state.", "r²SCAN puts the magnetic metals Cr, Fe and Co too low in energy beside many of their compounds, so one that has been made can seem unstable, most of all where that element is among its competing phases.", "r²SCAN can give a metal moments that are too large, or that the real one lacks, and can choose the wrong order."], "caution": "Some of these results are doubtful; see the notes after them.", "structure": {"cell": {"a": 3.898, "c": 4.813}, "sites": [["Fe", "1a", 0, 0, 0], ["Fe", "1b", 0, 0, 0.5], ["Fe", "2d", "1/3", "2/3", 0.1789], ["Si", "2d", "1/3", "2/3", 0.6797]], "relaxed_in": "r²SCAN", "starting_structure": "a calculated one from the Materials Project"}, "values": {"resistivity_300K_microohm_cm": 25, "resistivity_by_axis_300K_microohm_cm": {"a": 17, "c": 390}, "current_weighted_mean_free_path_300K_nm": 8.3, "size_of_the_currents_spin_polarisation_percent": 0, "carriers_by_spin": {"each": {"plasma_energy_eV": 1.8, "states_at_fermi_level_per_eV_per_atom": 0.16, "electron_phonon_coupling_lambda": 0.15, "transport_electron_phonon_coupling": 0.15}}}, "ground_state": {"method": "r²SCAN", "program": "dft", "energy_above_hull_meV_per_atom": 28, "magnetic_order": "antiferromagnetic"}, "notes_on_the_results": {"notes": ["The values aren't for the structure given, but for the one to which it relaxes again in PBEsol, where its volume is 1.3% smaller. The moments within its atoms' spheres are 18% below the ground state's.", "The two spins conduct alike along every direction, so the current isn't polarised.", "Any mean free path isn't scaled to the converged plasma energies, and its convergence wasn't checked. With an eighth of the points on the mesh for the Fermi surface, the resistivity differs by up to 1%. For any spin that carries much of the current, the full mesh's density of states is within 3% of the converged one. The phonons' own mesh wasn't refined. The phonons were calculated directly at none of the wavevectors that would double the magnetic cell, so an instability there could be missed."]}, "run_times": {"this_property": ["PBEsol single point (12 atoms, 72 k-points, spin-polarised): 6 s on 4 vCPUs (AMD EPYC).", "PBEsol single point (12 atoms, 882 k-points, spin-polarised): 12 s on 16 vCPUs (AMD EPYC).", "PBEsol relaxation (12 atoms, 400 k-points, spin-polarised, 6 steps): 11 s on 16 vCPUs (AMD EPYC).", "PBEsol DFPT electron–phonon coupling with its ground state and Boltzmann resistivity (12 atoms, 243 k-points, 9-point q-mesh, 4,608-point fine k- and q-mesh, spin-polarised): 61 min on 60 vCPUs (Intel Xeon).", "Together these used 62 vCPU-hours."]}}